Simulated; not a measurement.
{"formula": "MgHg2Te3", "space_group": "Cc", "property": "relaxed structure and formation energy", "method": {"name": "r²SCAN+rVV10", "program": "dft", "known_error": "On compounds with a large volume per atom in our tests, it missed measured formation enthalpies by 0.06 eV per atom and volumes by 1.7% on average. Its competing phases and elements may have used any of our builds. Put on one zero, their energies agreed within 0.13 meV per atom in nine of ten, but about one magnetic run in fifty ended in another state."}, "notes": ["A learned potential took the relaxation's first steps, and DFT finished it. No distortion of lower symmetry was looked for, except any that an order of spins or orbitals brings, so the crystal may be unstable against one.", "The values with spin–orbit coupling rest on a further run, with no atom moved. All the others leave it out.", "The hull is built from a list of measured and predicted phases of these elements, in the same method. Most of those were relaxed by a learned potential and then loosely by DFT, which in a few left the potential's cell as it was.", "A label such as Hg1 counts that element's sites, in the structure's order.", "The formation energy is relative to hcp Mg, solid Hg and trigonal Te.", "Our list of phases has no other structure of this formula, so none was compared.", "Its two gaps alone don't show whether spin–orbit coupling has inverted the bands.", "Without spin–orbit coupling, a narrow gap in r²SCAN+rVV10 of a compound of Sb, Te, Hg or Tl can be too wide as well as too narrow.", "With spin–orbit coupling a gap in r²SCAN+rVV10 is usually too narrow, unless the bands are inverted, so it needn't be nearer the real one than the gap without."], "caution": "Some of these results are doubtful; see the notes after them.", "values": {"formation_energy_eV_per_atom": -0.437, "energy_above_hull_meV_per_atom": 13, "cohesive_energy_eV_per_atom": 2.24, "band_gap_eV": 0.67, "gap_is_direct": true, "least_direct_gap_eV": 0.67, "density_g_per_cm3": 6.53, "volume_Å3_per_atom": 34.26, "magnetic_order": "none", "formation_energy_with_spin_orbit_eV_per_atom": -0.445, "band_gap_with_spin_orbit_eV": 0.43, "least_direct_gap_with_spin_orbit_eV": 0.43, "dimensions_of_bonding": 3, "is_polar": true, "nearest_neighbours_Å": {"Mg–Te": 2.78, "Hg–Te": 2.82}, "neighbours": {"Mg": "4 Te (3 at 2.78 and 1 at 2.79 Å) [MgTe₄ tetrahedron]", "Hg1": "4 Te at 2.83 Å [HgTe₄ tetrahedron]", "Hg2": "4 Te (2 at 2.82 and 2 at 2.83 Å) [HgTe₄ tetrahedron]", "Te1": "1 Mg at 2.79 Å and 3 Hg (1 at 2.82 and 2 at 2.83 Å)", "Te2": "1 Mg at 2.78 Å and 3 Hg (1 at 2.82 and 2 at 2.83 Å)", "Te3": "2 Mg at 2.78 Å and 2 Hg at 2.83 Å"}, "lowest_mixture_of_other_formulas": [{"formula": "HgTe", "space_group": "F-43m", "share_of_atoms": 0.667, "formation_energy_eV_per_atom": -0.161, "structure_is_from": "the Materials Project"}, {"formula": "MgTe", "space_group": "P6_3mc", "share_of_atoms": 0.333, "formation_energy_eV_per_atom": -1.029, "structure_is_from": "the Materials Project"}], "energy_above_that_mixture_meV_per_atom": 13}, "structure": {"cell": {"a": 7.952, "b": 13.764, "c": 7.976, "beta": 109.63}, "sites": [["Mg", "4a", 0, 0.0832, 0], ["Hg", "4a", 0.0017, 0.4171, 1.0021], ["Hg", "4a", 0.0029, 0.2491, 0.504], ["Te", "4a", 0.3723, 0.0841, 0.1258], ["Te", "4a", 0.3799, 0.252, 0.6274], ["Te", "4a", 0.3798, 0.4196, 0.1303]], "relaxed_in": "r²SCAN+rVV10", "before_relaxation": {"source": "a calculated one from the Open Quantum Materials Database", "space_group": "Cc", "cell": {"a": 8.056, "b": 13.948, "c": 8.08, "beta": 109.62}, "sites": [["Mg", "4a", 0, 0.0838, 0], ["Hg", "4a", 0.0006, 0.419, 0.9996], ["Hg", "4a", 0.0031, 0.2463, 0.5021], ["Te", "4a", 0.3713, 0.0859, 0.1232], ["Te", "4a", 0.3803, 0.2512, 0.6252], ["Te", "4a", 0.3797, 0.4213, 0.1309]]}}, "notes_on_the_results": {"notes": ["With a gap as narrow as this crystal's, r²SCAN+rVV10 can put the wrong valley lowest, as it does in Ge.", "Through its 4 Te, Mg shares corners with 2 Mg (Mg–Te–Mg 112°) and 10 Hg. Through its 4 Te, each Hg shares corners with 5 Mg and 7 Hg (Hg–Te–Hg 108 to 109°).", "The relaxed crystal is itself among the listed phases, one from OQMD.", "No moments survive from a start with parallel spins.", "The band gap is direct, at Γ."]}, "run_times": {"relaxation_and_ground_state": ["The learned potential PET-MAD, first guess at the structure, which DFT may not use (12 atoms): 16 s on 4 vCPUs (Intel Xeon).", "r²SCAN+rVV10 single point, 3 runs (12 atoms): from 17 s (32 k-points) to 68 s (96 k-points) on 4 vCPUs (Intel Xeon), summing to 1.9 min.", "r²SCAN+rVV10 single point (12 atoms, 128 k-points): 42 s on 16 vCPUs (Intel Xeon).", "r²SCAN+rVV10 relaxation (12 atoms, 60 k-points, 5 steps): 4 s on one H100 GPU.", "r²SCAN+rVV10 single point with band energies (12 atoms, 63 k-points, bands at 84 k-points): 21 s on 16 vCPUs (AMD EPYC).", "r²SCAN+rVV10 single point with band energies (12 atoms, 63 k-points, bands at 5 k-points): 20 s on 4 vCPUs (Intel Xeon 6975P-C).", "r²SCAN+rVV10+SOC single point with band energies (12 atoms, 32 k-points, bands at 9 k-points): 75 s on 4 vCPUs (AMD EPYC 9R45).", "r²SCAN+rVV10+SOC single point with band energies (12 atoms, 32 k-points, with a search for the band edges over many further k-points): 4 s on one H100 GPU.", "Together these used 32 vCPU-minutes and 8 s of an H100."]}}